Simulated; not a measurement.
{"formula": "SiC", "space_group": "P3m1", "property": "point defect", "of": {"defect": "interstitial C"}, "method": {"name": "r²SCAN supercell at one k-point, searched from several starting structures in PBEsol, corrected for its size, and set against HSE06's band edges", "program": "VASP 6.6.1, with our DFT code for the band edges and the permittivity, and pydefect 0.10.1 for the correction", "known_error": "This sort of defect wasn't checked systematically, but donors' levels deeper than 0.1 eV were 0.4 eV from measured ones on average, and anion vacancies' 0.6 eV; formation energies were 0.5 eV off for Schottky and Frenkel pairs, nearly all in halides, and a like calculation of neutral oxygen vacancies was 0.8 eV off."}, "notes": ["Charges from +4 to −2 were calculated, in a supercell of 180 atoms whose images lie 9.2 Å apart. There, at one mean-value k-point, away from Γ, VASP relaxed 31 defect structures with PBEsol, and then, with r²SCAN, the best at each charge that the defect held. A relaxation stops, often at its first step in the second functional, once it is predicted to gain under 4 meV more in the first or 8 meV in the second, and that gain is counted. One that runs out of steps may have up to 50 meV left. The size correction (after Kumagai and Oba) uses a static permittivity of 9.8 to 10.3 by axis.", "Each charge's spin was chosen at a k-point that splits degenerate levels, and in PBEsol unless another came close there, so a higher one may be the true one. Only its likeliest places were calculated, so a lower one may have been missed. Only the nearest neighbours are listed, so longer bonds may be left out.", "The remaining notes are on the crystal's structure and ground state.", "The gap in r²SCAN is typically 20 to 30% too narrow, by our tests."], "caution": "Some of these results are doubtful; see the notes after them.", "values": {"stable_charges": null, "transition_levels": null, "formation_energy_with_fermi_level_at_valence_band_top_eV": null, "formation_energy_with_fermi_level_in_mid_gap_eV": null}, "structure": {"cell": {"a": 3.078, "c": 25.182}, "sites": [["Si", "1a", 0, 0, 0], ["Si", "1a", 0, 0, 0.2001], ["Si", "1a", 0, 0, 0.4001], ["Si", "1a", 0, 0, 0.6002], ["Si", "1b", "1/3", "2/3", 0.1001], ["Si", "1b", "1/3", "2/3", 0.5002], ["Si", "1b", "1/3", "2/3", 0.8001], ["Si", "1c", "2/3", "1/3", 0.3001], ["Si", "1c", "2/3", "1/3", 0.7], ["Si", "1c", "2/3", "1/3", 0.9001], ["C", "1a", 0, 0, 0.075], ["C", "1a", 0, 0, 0.275], ["C", "1a", 0, 0, 0.4751], ["C", "1a", 0, 0, 0.6752], ["C", "1b", "1/3", "2/3", 0.1753], ["C", "1b", "1/3", "2/3", 0.5754], ["C", "1b", "1/3", "2/3", 0.8753], ["C", "1c", "2/3", "1/3", 0.3753], ["C", "1c", "2/3", "1/3", 0.775], ["C", "1c", "2/3", "1/3", 0.9751]], "relaxed_in": "r²SCAN", "starting_structure": "a measured one from the Crystallography Open Database"}, "ground_state": {"method": "r²SCAN", "program": "our DFT code", "energy_above_hull_meV_per_atom": 0, "magnetic_order": "none"}, "notes_on_the_results": {"notes": ["The band edges are HSE06's, by our DFT code, 2.9 eV apart. Aligned by the mean electrostatic potential, HSE06's valence-band top lies 0.49 eV below r²SCAN's, and its conduction-band bottom 0.03 eV above r²SCAN's, whose gap is 2.38 eV with the supercell's settings. Unless it is said below, a deep level stays put while those edges move, so its depth changes by that edge's shift.", "The defect's levels aren't settled, since at a charge of +2 a run didn't finish or didn't settle.", "The study goes on without counting those runs of the defect, so none of the numbers below is settled. As the Fermi level rises through the gap, the defect's charge goes from +2 to +1, then 0, then −1. (+2/+1) lies 0.89 eV above the valence-band top and 2.01 eV below the conduction-band bottom. (+1/0) lies 2.04 eV above the valence-band top and 0.86 eV below the conduction-band bottom. (0/−1) lies 2.45 eV above the valence-band top and 0.45 eV below the conduction-band bottom.", "At a charge of +2, it has 1 C at 1.28 Å. At a charge of +1, with one unpaired electron and 48% of the atoms' spin on one C, it has 1 C at 1.32 Å. At a charge of 0, it has 1 C at 1.35 Å. At a charge of −1, with one unpaired electron and 58% of the atoms' spin on one C, it has 1 C at 1.41 Å and 1 Si at 1.70 Å.", "Formation energy, not settled: 6.24 eV with the Fermi level in mid-gap (3.90 eV at the valence-band top and 6.39 eV at the conduction-band bottom), under the conditions of growth that favour the defect most, with a chemical potential, counted from the element at 0 K, of 0.00 eV for C, in equilibrium with elemental C. Under the conditions that favour it least, it costs 0.60 eV more.", "At a charge of +2 the defect can capture an electron from the conduction-band bottom, which frees 2.01 eV. Its luminescence isn't settled, since its levels aren't, so these numbers are only for information. The atoms then move, by 1.2 amu^½ Å in mass-weighted distance, and give 0.45 eV to phonons, so the emission peaks at 1.57 eV. Of that relaxation, 0.03 eV is the correction for the cell's size, mostly for the ions' polarisation beyond it. The motion and its forces are only those within the cell. By the forces that set off that motion, the phonons' mean energy is 110 meV, and so the Huang–Rhys factor is 4.0. That makes the band 0.52 eV wide at half its height in the cold, and 0.53 eV at 300 K. The two states' parabolas cross 1.4 eV up, which is the classical barrier to capture without light. Any error in HSE06's gap passes into these energies.", "At a charge of +2 at least one starting structure didn't settle, or rearranged the whole cell, and is left out.", "The remaining notes are on the crystal's structure and ground state.", "Another structure of this formula is level with the crystal within the error of its estimate. The estimate rests on a stored DFT result in VASP's r²SCAN, shifted by a fit to the scale of our DFT code's r²SCAN. Only the shift depends on a structure that a learned potential relaxed."]}, "run_times": {"this_property": ["Our DFT code, r²SCAN single point (20 atoms, 64 k-points): 9 s on 4 vCPUs (AMD EPYC 7R13).", "Our DFT code, HSE06 single point (20 atoms, 64 k-points): 28 s on 16 vCPUs (AMD EPYC).", "Our DFT code, r²SCAN single point with band energies (20 atoms, 144 k-points, bands at 4 k-points): 10 s on 4 vCPUs (Intel Xeon 6975P-C).", "Our DFT code, r²SCAN DFPT Γ-point phonons, permittivity and Born charges with their ground state (20 atoms, 64 k-points, further k-points of its own for the field's response): 5 s on one H100 GPU.", "pydefect, finite-size charge corrections, 31 runs: 2 to 5 s each on 4 vCPUs (AMD EPYC), summing to 1.9 min.", "Its runs, timed or not, include those on the perfect crystal, and any on an element, but not those behind its hull of competing phases."]}}